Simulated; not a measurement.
{"step": "CHCHCCO* → CHCHC* + CO*", "face": "Ru(10-15)", "about": "Part of a network of reactions for the thermal atomic layer deposition of Ru on itself. The slab was cut from the crystal at rev-vdW-DF2's lattice (a = 2.711, c = 4.276 Å), and is 7.2 Å thick, with its lowest 50% of atoms held. It has narrow (0001) terraces, between steps of both close-packed sorts. In rev-vdW-DF2's tests of this slab with Cl, CO and an adatom, a finer k-mesh than the energies' moved an energy of adsorption by up to 0.01 eV (0.6%), a wider cell (where the site was the same) by 0.01 eV (0.6%), and more held layers by 0.13 eV (7.0%), where the percentages are of those energies' mean size.", "method": "Plane-wave PAW DFT in our DFT code. rev-vdW-DF2 made the structures and vibrations, from starts that learned potentials proposed, and r²SCAN+rVV10, optB88-vdW and RPBE are single points on those structures. optB88-vdW is close kin to rev-vdW-DF2, so their agreement shows little, and RPBE has no dispersion, so it binds large fragments too weakly. A star marks what is adsorbed. Each fragment is alone in its cell on a clean face, where a film that grows is crowded and rough. Energies are electronic, with no zero-point energy unless they say so. The slab is Ru80, with its lowest 40 atoms held, in a cell of 1.35 nm² by 22.5 Å, with a dipole correction. Its k-mesh is 2×2 shifted for structures and 3×3 for energies, which are extrapolated from a Gaussian smearing of 0.2 eV. Each energy had a search for lower electronic states. rev-vdW-DF2's also tested for a magnet, and the other methods have spin only where it found one. Wavenumbers are with the slab held still, so by the reduced mass the stretch of a bond to one of its atoms is too low, by up to about half where that atom is much the lighter. Reactants and products are each at their lowest found, and apart, from runs that aren't among those timed here. Atoms count as bonded within 1.22 times the sum of their covalent radii plus 0.1 Å, and hollows of different stacking aren't told apart.", "search": "The learned potential PET-MAD began 18 scans and 40 guesses with the bonds half made, and refined the lowest, which it also tried at 24 other places. Another learned potential climbed from 32 copies of the lowest tops. DFT tried 3 of the lowest paths, and a lower one may exist. Moves between sites and conformers are taken to be faster than the step. One calculator jumped between all these structures, which is the likely cause of any warning on its trajectory's energy.", "known_errors": ["Against 15 barriers of small molecules on Ru, Rh, Ir and NiAl, derived from measurements (three are those of functionals that match molecular beams, one of them RPBE), the mean absolute error was 0.41 eV (46% of the mean size) in rev-vdW-DF2, 0.50 (55%) in r²SCAN+rVV10, 0.35 (39%) in optB88-vdW and 0.16 (18%) in RPBE. On average rev-vdW-DF2 put the 7 from the gas 0.56 eV (77%) too low, the 5 splittings on the surface 0.29 eV (31%) too low and the 3 recombinations 0.28 eV (22%) too high. In rev-vdW-DF2, 29 differences between them of over 0.2 eV (0.87 on average) were 58% off, and 86% had the right sign. So rev-vdW-DF2 missed our pass mark (0.2 eV and 25%, with differences under 50% off and 85% right in sign). RPBE met it. Trends between faces are barely tested. No measured case had a halogen, a precursor or a large ligand, or was on Mo or a silicide.", "A random 162 steps were searched again on PET-MAD alone, about three times as hard and from another seed. In rev-vdW-DF2 its top was over 0.1 eV lower (about 14% of a typical barrier) in 24, and that much higher in 11. Only 10 of the lower ones were converged saddles that lead to the products, and those were at most 0.5 eV lower.", "As a test of the program alone, VASP made r²SCAN+rVV10 single points on the same structures for 1099 steps of smaller fragments without spin. Its barriers differed from our DFT code's by a mean 0.004 eV (0.6% of their mean size), and by at most 0.03."], "outcome": "The top is a saddle that was converged on DFT's forces, with a negative curvature along its mode. DFT relaxations from its two sides gave the structures before and after it. Those could stop at 0.05 eV/Å, so either may be a shelf and no true minimum.", "top_above_the_reactants_eV": {"rev-vdW-DF2": 0.6, "r²SCAN+rVV10": 0.7, "optB88-vdW": 0.58, "RPBE": 0.42, "range": "0.28 eV, 49% of their mean size (0.12 eV without RPBE)"}, "reaction_energy_eV": {"rev-vdW-DF2": -1.02, "r²SCAN+rVV10": -1.1, "optB88-vdW": -1.05, "RPBE": -1.07, "range": "0.08 eV, 8% of their mean size (0.08 eV without RPBE)", "signs": "agree"}, "rates": {"about": "By transition-state theory, at kT/h over the highest in free energy of the top and the two sides, with no tunnelling, diffusion or count of equivalent paths. Where two fragments meet, a constant is per site, and is to be multiplied by both coverages. The adsorbate's atoms vibrate harmonically on a rigid slab, with imaginary modes and those under 50 cm⁻¹ raised to that, which understates the entropy of what is loosely bound.", "°C": [200, 300, 400], "forward": {"rev-vdW-DF2_zero_point_change_to_the_top_eV": -0.06, "rev-vdW-DF2_prefactor_over_the_top_at_300_°C_per_s": "4.1e+13", "log10_rate_constant_per_s": {"rev-vdW-DF2": [7.8, 8.9, 9.6], "r²SCAN+rVV10": [6.7, 8.0, 8.9], "optB88-vdW": [8.0, 9.1, 9.8], "RPBE": [9.7, 10.5, 11.0], "range": [3.0, 2.5, 2.1], "range_without_RPBE": [1.3, 1.1, 0.9]}}, "backward": {"rev-vdW-DF2_zero_point_change_to_the_top_eV": -0.02, "rev-vdW-DF2_prefactor_over_the_top_at_300_°C_per_s": "2.3e+13", "log10_rate_constant_per_s": {"rev-vdW-DF2": [-3.8, -0.8, 1.3], "r²SCAN+rVV10": [-5.7, -2.3, 0.1], "optB88-vdW": [-3.9, -0.8, 1.3], "RPBE": [-2.4, 0.4, 2.3], "range": [3.3, 2.7, 2.2], "range_without_RPBE": [1.9, 1.5, 1.2]}}}, "in_rev-vdW-DF2": {"apart": {"CHCHCCO*": "C to 2 Ru (×3); C to 1 Ru; O to 2 Ru", "CHCHC*": "C to 3 Ru; C to 1 Ru; C to 2 Ru", "CO*": "C to 3 Ru; O to 2 Ru"}, "along_the_path": {"before": {"eV_against_the_top_on_the_structures_mesh": -0.07, "parting_C5–C6_Å": 1.45, "bonded": "C to 2 Ru; C to 1 Ru; C to 3 Ru (×2); O to 1 Ru"}, "top": {"eV_against_the_top_on_the_structures_mesh": 0.0, "parting_C5–C6_Å": 1.65, "bonded": "C to 2 Ru; C to 1 Ru; C to 3 Ru (×2)"}, "after": {"eV_against_the_top_on_the_structures_mesh": -1.34, "parting_C5–C6_Å": 3.32, "bonded": "C to 2 Ru; C to 1 Ru (×2); C to 3 Ru"}}, "at_the_top": {"bonds_to_the_slab_Å": {"C1–Ru(s)": [2.03, 2.19], "C3–Ru(s)": [2.34], "C5–Ru(s)": [2.05, 2.12, 2.12], "C6–Ru(s)": [2.12, 2.23, 2.28]}, "own_bonds_Å": {"C1–H2": 1.1, "C1–C3": 1.42, "C3–H4": 1.1, "C3–C5": 1.47, "C5–C6": 1.65, "C6–O7": 1.22}, "bader_charge_e": -1.13, "bader_charges_e": {"C1": -0.33, "H2": 0.06, "C3": -0.07, "H4": 0.06, "C5": -0.45, "C6": 0.65, "O7": -1.05}, "work_function_eV": {"clean": 4.87, "with_it": 4.94}, "d_band_centre_of_the_bonded_atoms_when_clean_eV": -1.46, "largest_move_of_a_slab_atom_Å": 0.16, "wavenumbers_cm-1": "198i 80 193 226 238 304 325 341 394 496 566 644 701 839 981 1112 1177 1289 1563 2995 3016", "structure_Å": "C1 0.00 0.00 1.39; H2 0.45 0.12 2.39; C3 -1.27 0.57 1.13; H4 -1.78 1.22 1.85; C5 -2.10 -0.06 0.10; C6 -2.58 -1.58 0.55; O7 -2.41 -2.01 1.67; Ru(s) 0.85 -1.09 -0.09; Ru(s) 0.48 1.54 -0.08; Ru(s) -1.49 -1.42 -1.40; Ru(s) -1.84 1.34 -1.47; Ru(s) -4.01 -0.25 -0.62; Ru(s) -3.63 -2.95 -0.68"}}, "run_times": ["a search for a fragment's poses with the learned potential PET-MAD (87 atoms): 554 s on 16 vCPUs (AMD EPYC).", "a search for a step's saddles with the learned potential PET-MAD (87 atoms): 660 s on 16 vCPUs (AMD EPYC).", "rev-vdW-DF2 search for a saddle and its ends in our DFT code, with the learned potential PET-MAD choosing the steps, 2 runs (87 atoms): 503 to 1,293 s each on 16 vCPUs (AMD EPYC, Intel Xeon).", "rev-vdW-DF2 relaxation of a slab in our DFT code (80 atoms): 45 s on 16 vCPUs (AMD EPYC).", "rev-vdW-DF2 single point on a slab in our DFT code, with a search for lower electronic states, 3 runs (80 to 87 atoms): 29 to 636 s each on 16 vCPUs (AMD EPYC).", "r²SCAN+rVV10 single point on a slab in our DFT code, with a search for lower electronic states, 2 runs (80 to 87 atoms): 156 to 177 s each on 16 vCPUs (AMD EPYC).", "optB88-vdW single point on a slab in our DFT code, with a search for lower electronic states, 2 runs (80 to 87 atoms): 54 to 80 s each on 16 vCPUs (AMD EPYC).", "RPBE single point on a slab in our DFT code, with a search for lower electronic states, 2 runs (80 to 87 atoms): 37 to 45 s each on 16 vCPUs (AMD EPYC).", "searches for saddles and their ends with a learned potential, and not DFT (87 atoms): 21 s on one shared H100.", "rev-vdW-DF2 force constants of an adsorbate by finite differences in our DFT code, 2 runs (87 atoms): 359 to 628 s each on 16 vCPUs (AMD EPYC, Intel Xeon)."]}